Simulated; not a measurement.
{"property": "core-level binding energies and their shifts (XPS)", "surface": "bare Mo(110)", "species": "What this step leaves on the surface.", "step": "Ligand's decomposition on a metal, on bare Mo(110): first OMe is adsorbed alone; and in this step it breaks at its C–H bond", "equation": "OMe* → H₂C=O* + H*", "notation": "A star marks what is bound to the surface.", "molecules": ["MeOH, methanol"], "structure_from": "r²SCAN+rVV10 in our DFT code relaxed it, after a search with a learned potential. In that functional the step's energy is -0.34 eV, where a negative one is downhill. That doesn't show that the step occurs, and the product may have lower forms.", "series": ["Core levels after a step on several surfaces: first OMe is adsorbed alone; and in this step it breaks at its C–H bond, changing the surface", "Core levels after a step on bare Mo(110): first L is adsorbed alone; and in this step it breaks at its C–H bond, changing the ligand L"], "slab": "The slab was cut from the bulk crystal, with 4 atomic layers. The lowest 2 are held at the bulk's places. Here its cell has 64 Mo, C, O and 3 H in all, on 1.12 nm², which makes 0.89 of the added species per nm².", "definition": "A binding energy is the energy that takes one electron out of that atom's core shell, with the other electrons relaxed and the nuclei held, as in the main line of an X-ray photoelectron spectrum (XPS). It counts from the Fermi level. For a shift from a gas, the clean face's work function is added. A shift is this line less the other, so that a positive one is a higher binding energy. Its initial-state part is the change in the depth of the shell's Kohn–Sham level without a hole, and its final-state part is the rest, which is negative where the hole is better screened. Satellites, multiplets and vibrations are left out.", "method": "Plane-wave PAW DFT in VASP 6.6.1, in r²SCAN, RPBE and PBEsol, all on that one structure, with a cutoff of 450 eV, real-space projectors, Gaussian smearing of 0.15 eV, a Γ-centred 3×3 mesh, and the Coulomb kernel cut off across the vacuum. The PAW files are Mo_sv, C, O and H. Each energy is the difference of two self-consistent total energies, with and without the hole (ΔSCF). The hole is spherical and has no spin, and the rest of the core is frozen. The runs have no spin. The electron goes to the Fermi level. Our own classical correction, for a charge and its mirror image with the calculated dipole, takes out the repulsion of the hole's periodic images. Charges are Bader's, from critic2, and count the hole's own. They're only a rough guide to a shift, since a hole makes its atom's basin swell, and the border between two atoms of one element moves easily. So a species' gain of Bader electrons overstates what the hole draws from the slab, most of all where its atom is bonded to the surface. A bond here is a distance within about 0.4 Å of the sum of two covalent radii.", "scale": "The calculation gives only differences, so each functional is made to match one measured line of each element, which no shift depends on: O 1s at 539.9 eV in H2O gas (as given by Ozaki et al., 2016); C 1s at 290.84 eV in CH4 gas (as given by Wang and Chong, 2025); Mo 3d5/2 at 227.9 eV from the Fermi level in molybdenum (as given by the X-Ray Data Booklet).", "known_errors": "Our lab check was on faces of metals, clean and with atoms or small molecules. r²SCAN missed 19 measured shifts of the substrate's own top atoms by 0.07 eV on average, or 20% of their mean size (RPBE by 0.06 eV and PBEsol by 0.06 eV), and by 0.1 at most, and had the right sign in 15 of the 15 of 0.2 eV or more. It missed 34 binding energies by 0.20 eV on average, or 0.05% (RPBE by 0.26 eV and PBEsol by 0.27 eV), and by 0.7 at most. In a change of those from one species or surface to another it missed by 0.29 eV, or 23% of the changes' mean size. That met our own marks. On the molecules by which we chose the PAW files, r²SCAN's shifts differed on average from those of all-electron PySCF, whose whole core relaxes, by 0.03 eV for O (2%; 8 molecules; 0.05 eV in the final-state part alone), 0.05 eV for C (1%; 10 molecules; 0.03 eV in the final-state part alone) and 0.17 eV for Mo (3%; 4 molecules; 0.04 eV in the final-state part alone). In tests on Al, Cu or Ru, a line moved by 0.02 eV on average and 0.07 at most with the holes twice as far apart, at the same coverage (6 holes, in PBEsol); by 0.01 eV on average and 0.02 at most with a finer k-mesh (6 holes, in PBEsol); by 0.04 eV on average and 0.14 at most with a cutoff of 600 eV and exact projectors (6 holes, in r²SCAN). At the top of a tall species the holes' distance moved one by 0.11 eV. No thicker slab of a metal was tested. No shift of a surface species from a free molecule was checked against measurements, and such a one also has the error of the face's vacuum level. The lines are for this coverage, and include the field of the species in the other cells. In three PBEsol tests outside metals, a quarter of the coverage moved a line by 0.14 to 0.37 eV, or 14 to 27% of the species' change to the vacuum level. A line also depends on its structure: bonds 0.02 Å shorter moved one molecule's Hf 4f by 0.22 eV.", "substrate": {"about": "Its own lines are of a hole in a supercell of 64 atoms of the bulk crystal, at the slab's calculated lattice. The scales' crystals have lattices of their own, so even a pure metal's line can differ a little from the one that sets its scale.", "binding_energy_eV": {"Mo 3d5/2": {"r²SCAN": 227.9, "RPBE": 227.9, "PBEsol": 227.9}}, "clean_face's_work_function_eV": {"r²SCAN": 4.63, "RPBE": 4.45, "PBEsol": 4.74}, "work_function_with_the_species_in_r²SCAN_eV": 4.45}, "lines": [{"line": "O 1s", "atom": "O1", "which_is": "O in CH2O, bonded to C, and to 2 Mo of the surface", "atoms_like_it_with_itself": 1, "bond_lengths_ang": {"C": [1.43], "surface Mo": [2.07, 2.2]}, "height_over_the_clean_face's_outermost_heavy_atom_ang": 1.7, "binding_energy_eV": {"r²SCAN": 531.21, "RPBE": 531.26, "PBEsol": 531.44}, "shifts": [{"from": "free MeOH's O bonded to H and C", "eV": {"r²SCAN": -3.26, "RPBE": -3.38, "PBEsol": -2.99}, "initial-state_part_in_r²SCAN_eV": 1.58, "final-state_part_in_r²SCAN_eV": -4.84}], "in_r²SCAN": {"bader_charge_without_and_with_the_hole_e": [-1.11, -0.74], "species'_gain_of_bader_electrons_with_the_hole": 0.64, "correction_for_the_hole's_images_already_included_eV": 0.0}}, {"line": "C 1s", "atom": "C2", "which_is": "C in CH2O, bonded to 2 H and O, and to 2 Mo of the surface", "atoms_like_it_with_itself": 1, "bond_lengths_ang": {"H": [1.1, 1.14], "O": [1.43], "surface Mo": [2.27, 2.44]}, "height_over_the_clean_face's_outermost_heavy_atom_ang": 1.7, "binding_energy_eV": {"r²SCAN": 285.27, "RPBE": 285.3, "PBEsol": 285.4}, "shifts": [{"from": "free MeOH's C bonded to 3 H and O", "eV": {"r²SCAN": -2.6, "RPBE": -2.69, "PBEsol": -2.34}, "initial-state_part_in_r²SCAN_eV": 1.59, "final-state_part_in_r²SCAN_eV": -4.19}], "in_r²SCAN": {"bader_charge_without_and_with_the_hole_e": [-0.01, -0.74], "species'_gain_of_bader_electrons_with_the_hole": 0.68, "correction_for_the_hole's_images_already_included_eV": 0.0}}, {"line": "Mo 3d5/2", "atom": "Mo3", "which_is": "surface Mo bonded to H and 10 Mo, and to C of the species", "atoms_like_it_with_itself": 1, "bond_lengths_ang": {"H": [2.07], "Mo": "2.64 to 3.28", "species C": [2.27]}, "height_over_the_clean_face's_outermost_heavy_atom_ang": 0.0, "binding_energy_eV": {"r²SCAN": 227.74, "RPBE": 227.73, "PBEsol": 227.72}, "shifts": [{"from": "the substrate's own line", "eV": {"r²SCAN": -0.15, "RPBE": -0.17, "PBEsol": -0.17}, "initial-state_part_in_r²SCAN_eV": -0.02, "final-state_part_in_r²SCAN_eV": -0.13}], "in_r²SCAN": {"bader_charge_without_and_with_the_hole_e": [0.13, -0.3], "correction_for_the_hole's_images_already_included_eV": 0.0}}, {"line": "Mo 3d5/2", "atom": "Mo4", "which_is": "surface Mo bonded to H and 10 Mo", "atoms_like_it_with_itself": 3, "bond_lengths_ang": {"H": [2.03], "Mo": "2.66 to 3.14"}, "height_over_the_clean_face's_outermost_heavy_atom_ang": 0.0, "binding_energy_eV": {"r²SCAN": 227.73, "RPBE": 227.71, "PBEsol": 227.71}, "shifts": [{"from": "the substrate's own line", "eV": {"r²SCAN": -0.17, "RPBE": -0.19, "PBEsol": -0.19}, "initial-state_part_in_r²SCAN_eV": -0.03, "final-state_part_in_r²SCAN_eV": -0.14}], "in_r²SCAN": {"bader_charge_without_and_with_the_hole_e": [0.09, -0.34], "range_of_the_like_atoms'_initial-state_shifts_from_this_one_eV": [-0.06, 0.01], "correction_for_the_hole's_images_already_included_eV": 0.0}}, {"line": "Mo 3d5/2", "atom": "Mo5", "which_is": "surface Mo bonded to 10 Mo, and to C of the species", "atoms_like_it_with_itself": 1, "bond_lengths_ang": {"Mo": "2.66 to 3.18", "species C": [2.44]}, "height_over_the_clean_face's_outermost_heavy_atom_ang": 0.1, "binding_energy_eV": {"r²SCAN": 227.78, "RPBE": 227.76, "PBEsol": 227.77}, "shifts": [{"from": "the substrate's own line", "eV": {"r²SCAN": -0.12, "RPBE": -0.14, "PBEsol": -0.13}, "initial-state_part_in_r²SCAN_eV": 0.01, "final-state_part_in_r²SCAN_eV": -0.13}], "in_r²SCAN": {"bader_charge_without_and_with_the_hole_e": [0.17, -0.26], "correction_for_the_hole's_images_already_included_eV": 0.0}}, {"line": "Mo 3d5/2", "atom": "Mo6", "which_is": "surface Mo bonded to 10 Mo, and to O of the species", "atoms_like_it_with_itself": 2, "bond_lengths_ang": {"Mo": "2.67 to 3.19", "species O": [2.2]}, "height_over_the_clean_face's_outermost_heavy_atom_ang": 0.1, "binding_energy_eV": {"r²SCAN": 227.85, "RPBE": 227.82, "PBEsol": 227.83}, "shifts": [{"from": "the substrate's own line", "eV": {"r²SCAN": -0.05, "RPBE": -0.07, "PBEsol": -0.06}, "initial-state_part_in_r²SCAN_eV": 0.1, "final-state_part_in_r²SCAN_eV": -0.15}], "in_r²SCAN": {"bader_charge_without_and_with_the_hole_e": [0.23, -0.2], "range_of_the_like_atoms'_initial-state_shifts_from_this_one_eV": [0.0, 0.15], "correction_for_the_hole's_images_already_included_eV": 0.0}}], "agreement_of_the_functionals": {"shifts_whose_sign_they_agree_on": 5, "shifts_whose_sign_they_disagree_on": 0, "other_shifts_within_0.1_eV_of_zero_in_one_or_more": 1, "their_mean_span": "0.13 eV, or 13% of the shifts' mean size"}, "clean_face's_top_atoms'_binding_energies_in_r²SCAN_eV": ["Mo bonded to 10 Mo, 0.0 Å deep: 227.71", "Mo bonded to 14 Mo, 2.1 Å deep: 228.03"], "structure": {"about": "In Å, with z along the outward normal. The atoms with lines are numbered, and the rest of the species and the slab's nearest atoms follow.", "cell_ang": [[10.891, 0.0, 0.0], [-3.63, 10.268, 0.0], [0.0, 0.0, 20.0]], "atoms": ["O1 0.00 0.00 0.00", "C2 -1.43 0.00 0.08", "Mo3 -1.97 -1.37 -1.66", "Mo4 -5.48 1.23 -1.64", "Mo5 -2.73 1.21 -1.59", "Mo6 0.86 -1.29 -1.57", "H -1.76 -1.05 0.38", "H -1.77 0.62 0.91", "H -5.16 2.92 -0.55", "Mo -0.07 1.31 -1.60", "Mo -2.82 -2.62 -3.82", "Mo -4.61 2.54 -3.79", "Mo -4.64 -1.29 -1.67", "Mo 3.53 -1.28 -1.67", "Mo -6.43 -0.03 -3.80", "Mo 1.72 -0.01 -3.78", "Mo -0.99 -3.88 -1.66", "Mo -0.99 -0.02 -3.79", "Mo -3.71 -0.02 -3.79", "Mo -1.89 2.55 -3.79", "Mo 1.70 -3.86 -1.66", "Mo -0.09 -2.59 -3.78", "Mo -8.21 1.29 -1.69", "Mo -3.69 3.80 -1.64", "Mo -6.46 3.86 -1.65", "Mo -3.72 -3.89 -1.67", "Mo 2.62 -2.58 -3.79", "Mo -7.34 2.55 -3.78", "Mo -1.00 3.82 -1.65"]}, "run_times": ["the ground state of a slab in VASP, in PBEsol and then RPBE and then r²SCAN (69 atoms): 2,356 s on 16 vCPUs (AMD EPYC).", "a core hole of a slab in VASP, in PBEsol and then RPBE and then r²SCAN, 6 runs (69 atoms): 1,948 to 3,967 s each on 16 vCPUs (AMD EPYC, Intel Xeon)."]}